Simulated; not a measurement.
{"formula": "KCu2SnF8", "space_group": "P-1", "property": "Mössbauer parameters", "of": {"nucleus": "119Sn"}, "method": {"name": "r²SCAN", "program": "dft", "known_error": "In our tests its isomer shifts missed 27 measured ones by 0.12 mm/s on average, and its splittings were typically a quarter off, and too large for tin(II)."}, "notes": ["The parameters are for atoms at rest. Velocities are for the γ ray of 23.87 keV. They are calculated without the U, on the structure and in the magnetic order that r²SCAN+U gave. The splitting has the sign of eQVzz, for the excited level's tabulated quadrupole moment Q of −132 mb (Stone, IAEA, INDC(NDS)-0833, 2021).", "The hyperfine field rests on the calculated magnetic order, leaves out its orbital and dipolar parts, and isn't given as a value. At Sb in Pd₂MnSb it was 15% too large (Phys. Rev. C 13, OSTI 7362589).", "The isomer shift is against CaSnO₃ or SnO₂, from the density at the nucleus by a straight line that is fitted to the measured shifts of 27 sites. How well it ranks similar crystals hasn't been tested.", "Spin–orbit coupling is left out, which can move the gradients at and beside Sn. In our tests it moved some heavy elements' by next to nothing, and Bi's in Bi₂Se₃ by over half.", "The gradients are those of the magnetic state, whose order, uneven filling of the orbitals or slight distortion can give a site a gradient or an asymmetry that the structure's symmetry forbids.", "Where the asymmetry is near 1, the signs and Vzz's axis say little.", "The remaining notes are on the crystal's structure and ground state.", "r²SCAN+U can choose the wrong magnetic order, or give one to a crystal that really has none."], "caution": "The crystal's structure or ground state is in some doubt; see the notes after the results.", "values": {"sites": {"Sn": {"isomer_shift_mm_per_s": -0.18, "quadrupole_splitting_mm_per_s": 0.34, "Vzz_1e21_V_per_m2": -3.62, "asymmetry": 0.92, "Vzz_axis": "at 29° to its shortest bond (to F)", "contact_hyperfine_field_T": null}}}, "structure": {"cell": {"a": 4.815, "b": 5.248, "c": 7.49, "alpha": 75.74, "beta": 79.74, "gamma": 81.11}, "sites": [["K", "1a", 0, 0, 0], ["Cu", "2i", 0.4383, 0.4731, 0.2135], ["Sn", "1b", 0, 0, 0.5], ["F", "2i", 0.1485, 0.7543, 0.7163], ["F", "2i", 0.2167, 0.7883, 0.3242], ["F", "2i", 0.3057, 0.2312, 0.4548], ["F", "2i", 0.426, 0.2771, 1.0125]], "relaxed_in": "r²SCAN+U (U = 3 eV on Cu)", "starting_structure": "a calculated one from the Alexandria database"}, "ground_state": {"method": "r²SCAN+U", "program": "dft", "energy_above_hull_meV_per_atom": 98, "magnetic_order": "ferromagnetic", "kind_of_order_is_decided_in_this_method": false}, "notes_on_the_results": {"notes": ["At Sn the calculation gives a contact hyperfine field of −9.9 T, counted as positive along the crystal's net spin moment.", "By Löwdin's projections, Sn's valence shell holds 0.73 s and 1.20 p electrons, of which the p orbital along the axis of Vzz holds 0.41 electrons, and the two across it 0.40 each on average. These counts move charge from anions to cations, so they compare only between sites with like neighbours, and to about 0.03 electron. In our tests an imbalance of under 0.2 electron followed the gradient poorly. In a few test crystals an s electron was worth about +3.6 mm/s of shift, and a p electron −0.4.", "The remaining notes are on the crystal's structure and ground state.", "The lowest calculated mixture of competing phases rests on the fitted energy of Cu, with which that metal's compounds are usually off by 0.1 eV for each of its atoms, and seldom by over 0.3. Alloys and other metal-rich compounds of Cu are left out in r²SCAN+U, and one of them might lower the mixture.", "The magnetic order is undecided, since the lowest states are too close to rank with confidence.", "The electrons with a U may settle in several states, and this is the lowest that a search found in this cell.", "The ground state's Fermi level lies about 0.2 eV above a gap of about 1.9 eV, with 1 electron between them for every 12 atoms, and about 0.2 eV below a gap of about 0.8 eV, with 1 hole between them for every 12 atoms.", "The crystal comes out as a metal with its U, which suits insulators: a U favours moments, and an order of charges or orbitals that would open a gap can be missed."]}, "run_times": {"this_property": ["r²SCAN single point (12 atoms, 60 k-points, spin-polarised): 48 s on 4 vCPUs (Intel Xeon).", "r²SCAN single point, 2 runs (12 atoms, 540 k-points, spin-polarised): 67 to 84 s each on 16 vCPUs (Intel Xeon).", "r²SCAN single point with electric field gradients, 2 runs (12 atoms, spin-polarised): 67 s (540 k-points) and 3.3 min (1,092 k-points) on 16 vCPUs (Intel Xeon).", "Together these used 1.9 vCPU-hours."]}}